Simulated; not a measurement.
{"material": "amorphous SiO₂/largely crystalline HfO₂ with an oxide layer of 75% Ti and 25% Tb", "family": "dipole layers between amorphous silica and largely crystalline hafnia", "design": {"dopant": "Tb", "codopant": "Ti", "share": 75}, "added_cations_1e14_per_cm2": {"Tb": 1.81, "Ti": 5.44}, "method": "Learned potentials made this structure. NEP89 quenched the two films, and PET-MAD relaxed them, and then, with every mass set to 25 u, melted the middle of the stack at 5000 K, held it at 3200 K for 4.5 ps, cooled it to 1400 K in 9 ps and then to 100 K, and relaxed it. r²SCAN in our DFT code at 500 eV (PAW, Γ point, dipole correction) then relaxed it for up to 12 steps, towards 0.12 eV/Å. Atoms tagged 0 stayed where the potentials put them, and those tagged 2 moved as one body. The undoped stacks' and crystalline oxides' values were calculated beforehand in our DFT code, with the same PAW files. A threshold shift is the vacuum step of a blank, which is the same stack with a layer of HfO₂, less this stack's. The learned potential is poor for open 4f shells, so it melted Y in place of Tb, and only the DFT relaxation tells the two apart. There Tb is trivalent, with its 4f electrons held in the core, so their levels are left out of the gap.", "check_against_measurements": "This method missed its check: for six elements, differences between mean shifts were 0.32 V off, where 0.25 was allowed and predicting no change gives 0.44. That supports a large change's direction, and not its size. The other quantities are unchecked. No measured shift was compared for Tb. Measured with Ti alone, in other stacks: about +0.25 V for 1 nm of its oxide (Maeng et al., Applied Physics Letters 96, 082905, 2010).", "limits": "There is no silicon channel, gate metal or fixed charge, and the layer was put at the interface by hand. The potentials have no explicit long-range electrostatics. PET-MAD's energies favour large dipoles more than r²SCAN's do, so it probably exaggerates differences between layers. The slab's free faces can set its gap. The melt's height is fixed by an assumed volume for each oxide, which the added thickness mostly repeats.", "note": "This is one small glass. Its step scatters from glass to glass by 0.6 to 1.2 V, depending on the layer, so only the mean of many is a prediction. A state's shares are as our DFT code divides it among the atoms, and another division would give other shares.", "caution": "Some of these results are doubtful; see the notes after them.", "zero_of_the_shifts": "The blank only adds HfO₂ to HfO₂, which should shift nothing, yet its vacuum step lies 0.26 ± 0.05 V from that of the stack with no layer, for an unknown cause. So the zero of these shifts is unsure by about that much, and those from the blank were mostly more negative than the measured ones. This layer's mean shift is negative from the blank and positive from the stack with no layer, so the calculation doesn't show which way it moves a threshold.", "threshold_shift_of_all_cells_V": {"mean": -0.127, "standard_error": 0.06, "cells": 128, "mean_from_the_stack_with_no_layer": 0.138}, "r2SCAN": {"vacuum_step_hafnia_less_silica_eV": -0.366, "slab_gap_eV": 2.019, "highest_filled_state_shares": {"Si": 0.0, "O": 0.95, "Hf": 0.05, "Ti": 0.0, "Tb": 0.0}, "lowest_empty_state_shares": {"Si": 0.01, "O": 0.21, "Hf": 0.0, "Ti": 0.78, "Tb": 0.0}, "threshold_shift_V": -1.5, "largest_force_left_eV_per_angstrom": 0.111, "dopants": {"Tb": {"effective_coordination_number": 5.62, "oxygen_bond_angstrom": 2.293, "share_of_its_oxygens_on_Si": 0.5, "share_of_its_oxygens_on_Hf": 0.5}, "Ti": {"effective_coordination_number": 4.29, "oxygen_bond_angstrom": 1.877, "share_of_its_oxygens_on_Si": 0.44, "share_of_its_oxygens_on_Hf": 0.52}}, "Si_O_Si_bridges": 38, "oxygens_on_one_Si": 20, "O_O_bonds": 0}, "structure_from_the_learned_potentials": {"cell_angstrom": [10.5, 10.5, 29.0], "elements": "Si O O O O Si O Si O O O O O O O O Si O O O O Si Si O Si Si Si Si O O O O O O O O O Si O O O Si Si O O O Si O Si Si Si Si O O Si O O O O O O O Si Si O O Si Si O Si O O O O O O O Hf O O O O O O Hf Hf Hf Hf Hf Hf Hf O O Hf Hf Hf Hf Hf Hf Hf Hf Hf Hf O O O O O Hf O O O Hf O O Hf O O O O O O O O O O O O O Hf O O Hf O O O O O Hf O O O O O O Ti Ti Ti Ti Tb O O O O O O O Tb O O O Ti O O Ti O O", "tags": "00000110011001011111111110001000100000011011111001110100100101001111111022111212111212111222212111111221221221112122111222122212221122221112211211111111111111111111111", "positions_angstrom": [[9.438, 1.567, 7.375], [3.667, 6.087, 7.534], [10.252, 8.343, 5.755], [7.912, 2.169, 7.528], [0.241, 3.894, 8.656], [0.96, 9.292, 10.91], [8.46, 9.48, 13.122], [0.986, 3.529, 7.283], [6.335, 0.138, 7.29], [6.977, 3.117, 12.372], [5.868, 9.426, 10.094], [3.45, 8.221, 9.058], [4.907, 9.695, 5.398], [0.849, 2.797, 10.966], [9.073, 8.654, 8.254], [0.845, 3.313, 13.733], [10.034, 6.269, 15.194], [7.337, 0.823, 11.126], [5.645, 4.909, 13.702], [3.668, 10.396, 13.979], [2.4, 5.941, 10.141], [6.226, 7.91, 10.593], [9.69, 0.014, 12.891], [9.631, 7.1, 13.834], [1.652, 2.954, 12.4], [6.342, 1.71, 7.645], [2.511, 9.424, 8.468], [1.383, 8.343, 5.958], [10.307, 10.299, 11.395], [2.467, 2.821, 7.405], [5.47, 8.047, 7.338], [5.261, 2.635, 6.829], [6.048, 10.365, 15.634], [9.355, 0.16, 6.594], [1.267, 4.969, 6.609], [10.402, 2.577, 6.519], [9.43, 6.233, 8.995], [3.481, 10.419, 5.81], [10.253, 1.352, 8.769], [1.745, 10.072, 9.711], [5.515, 6.819, 9.58], [2.72, 5.62, 6.288], [3.908, 1.072, 12.882], [2.769, 4.115, 12.091], [5.804, 1.582, 9.206], [5.802, 7.556, 12.12], [4.163, 3.895, 16.881], [7.583, 8.795, 6.009], [6.082, 9.27, 6.474], [5.903, 0.514, 10.452], [2.418, 5.658, 11.796], [9.103, 7.701, 9.505], [2.229, 6.995, 5.524], [8.85, 2.887, 10.491], [9.071, 9.065, 6.665], [2.196, 9.582, 5.239], [6.792, 2.758, 14.985], [1.453, 8.596, 7.564], [3.56, 4.339, 5.622], [7.851, 7.815, 10.481], [3.37, 10.364, 7.45], [0.105, 7.958, 10.258], [4.518, 7.212, 8.347], [3.714, 2.834, 6.308], [9.319, 4.815, 15.454], [0.705, 5.712, 11.794], [8.072, 2.128, 11.729], [5.996, 3.296, 13.671], [2.427, 1.55, 12.478], [10.293, 2.663, 9.788], [4.712, 0.716, 11.525], [3.457, 1.497, 5.378], [0.33, 9.851, 21.734], [3.834, 2.077, 21.942], [9.134, 5.902, 19.826], [1.95, 5.989, 20.154], [4.357, 2.29, 17.317], [7.332, 0.605, 23.323], [5.41, 3.487, 20.154], [7.328, 9.85, 21.736], [0.225, 3.44, 17.816], [5.92, 6.076, 19.752], [4.349, 9.447, 17.438], [5.58, 7.012, 23.754], [7.412, 4.806, 19.607], [3.832, 0.603, 23.322], [9.167, 2.092, 18.39], [7.162, 10.018, 19.536], [7.556, 4.159, 16.413], [2.081, 8.442, 22.219], [9.081, 3.195, 22.238], [9.079, 4.569, 23.708], [2.082, 1.755, 23.758], [5.828, 8.569, 16.403], [5.581, 8.442, 22.218], [0.149, 9.967, 19.576], [0.93, 3.755, 15.716], [3.9, 2.258, 19.377], [9.049, 7.282, 18.295], [4.077, 5.56, 19.878], [3.927, 9.526, 19.458], [7.33, 5.861, 23.333], [3.83, 5.862, 23.332], [5.31, 0.657, 19.594], [9.08, 7.01, 23.754], [5.579, 9.816, 23.686], [0.313, 8.472, 18.282], [2.079, 4.569, 23.707], [5.582, 3.193, 22.239], [5.666, 8.71, 20.146], [9.428, 7.433, 16.199], [8.968, 8.678, 19.974], [0.33, 5.861, 23.332], [1.992, 8.77, 20.1], [3.829, 4.601, 21.753], [0.332, 0.605, 23.322], [8.857, 2.311, 16.286], [1.439, 1.651, 15.846], [8.972, 0.672, 19.88], [0.33, 4.603, 21.752], [5.58, 4.57, 23.707], [7.331, 4.603, 21.752], [2.726, 0.629, 19.056], [0.331, 2.08, 21.943], [9.084, 9.814, 23.687], [2.08, 7.011, 23.752], [1.83, 9.546, 16.039], [3.831, 7.325, 21.937], [0.33, 7.324, 21.935], [9.081, 8.44, 22.219], [7.507, 0.732, 17.806], [9.235, 3.368, 20.067], [2.083, 3.194, 22.238], [9.082, 1.754, 23.76], [7.33, 7.324, 21.936], [7.333, 2.079, 21.944], [7.25, 8.55, 17.884], [8.868, 10.082, 15.686], [0.442, 4.58, 19.565], [5.584, 1.754, 23.761], [2.082, 9.816, 23.687], [2.121, 3.23, 20.138], [7.458, 3.312, 18.203], [3.826, 9.85, 21.734], [4.385, 7.672, 14.967], [1.748, 7.249, 18.838], [8.535, 8.394, 14.591], [7.62, 0.896, 16.026], [0.56, 5.95, 10.028], [3.544, 0.577, 16.168], [7.788, 5.767, 17.664], [9.103, 1.547, 12.852], [10.497, 0.55, 17.832], [1.887, 8.703, 12.026], [3.567, 7.27, 18.666], [0.49, 6.052, 18.11], [6.903, 7.624, 14.816], [2.349, 8.502, 14.074], [1.085, 5.87, 15.255], [2.9, 3.972, 15.892], [0.326, 10.222, 14.016], [5.16, 6.694, 13.604], [3.642, 4.366, 18.362], [5.533, 4.602, 16.467], [0.428, 0.163, 15.972], [4.685, 2.327, 13.594], [3.318, 6.55, 12.811]]}, "structure_after_r2SCAN": {"cell_angstrom": [10.5, 10.5, 29.0], "elements": "Si O O O O Si O Si O O O O O O O O Si O O O O Si Si O Si Si Si Si O O O O O O O O O Si O O O Si Si O O O Si O Si Si Si Si O O Si O O O O O O O Si Si O O Si Si O Si O O O O O O O Hf O O O O O O Hf Hf Hf Hf Hf Hf Hf O O Hf Hf Hf Hf Hf Hf Hf Hf Hf Hf O O O O O Hf O O O Hf O O Hf O O O O O O O O O O O O O Hf O O Hf O O O O O Hf O O O O O O Ti Ti Ti Ti Tb O O O O O O O Tb O O O Ti O O Ti O O", "tags": "00000110011001011111111110001000100000011011111001110100100101001111111022111212111212111222212111111221221221112122111222122212221122221112211211111111111111111111111", "positions_angstrom": [[9.438, 1.567, 7.375], [3.667, 6.087, 7.534], [10.252, 8.343, 5.755], [7.912, 2.169, 7.528], [0.241, 3.894, 8.656], [0.94, 9.304, 10.882], [8.365, 9.576, 12.958], [0.986, 3.529, 7.283], [6.335, 0.138, 7.29], [6.805, 3.038, 12.093], [5.87, 9.407, 9.976], [3.45, 8.221, 9.058], [4.907, 9.695, 5.398], [0.836, 2.733, 10.918], [9.073, 8.654, 8.254], [0.899, 3.367, 13.581], [10.091, 6.424, 14.834], [7.406, 0.783, 10.904], [5.646, 4.878, 13.435], [3.692, 10.36, 13.934], [2.395, 5.914, 10.018], [6.225, 7.917, 10.535], [9.608, 0.095, 12.722], [9.386, 7.116, 13.514], [1.712, 2.916, 12.287], [6.342, 1.71, 7.645], [2.511, 9.424, 8.468], [1.383, 8.343, 5.958], [10.237, 10.306, 11.252], [2.467, 2.821, 7.405], [5.47, 8.047, 7.338], [5.261, 2.635, 6.829], [6.261, 10.221, 15.268], [9.355, 0.16, 6.594], [1.267, 4.969, 6.609], [10.402, 2.577, 6.519], [9.43, 6.233, 8.995], [3.481, 10.419, 5.81], [10.253, 1.352, 8.769], [1.746, 10.086, 9.693], [5.519, 6.791, 9.558], [2.72, 5.62, 6.288], [3.916, 1.002, 12.826], [2.829, 4.052, 11.901], [5.744, 1.589, 9.173], [5.79, 7.638, 12.058], [4.195, 4.04, 16.566], [7.583, 8.795, 6.009], [6.082, 9.27, 6.474], [5.91, 0.482, 10.373], [2.473, 5.603, 11.674], [9.104, 7.7, 9.501], [2.229, 6.995, 5.524], [8.824, 2.963, 10.383], [9.071, 9.065, 6.665], [2.196, 9.582, 5.239], [6.852, 2.767, 14.706], [1.453, 8.596, 7.564], [3.56, 4.339, 5.622], [7.847, 7.799, 10.462], [3.37, 10.364, 7.45], [0.107, 7.952, 10.228], [4.518, 7.212, 8.347], [3.714, 2.834, 6.308], [9.557, 4.914, 15.226], [0.756, 5.676, 11.724], [8.009, 2.14, 11.539], [5.937, 3.267, 13.455], [2.451, 1.495, 12.369], [10.281, 2.671, 9.756], [4.782, 0.66, 11.503], [3.457, 1.497, 5.378], [0.342, 9.942, 21.398], [3.846, 2.168, 21.606], [9.218, 5.963, 19.366], [1.959, 6.107, 19.854], [4.405, 2.446, 16.984], [7.345, 0.696, 22.986], [5.501, 3.568, 19.82], [7.34, 9.942, 21.399], [0.232, 3.4, 17.588], [5.986, 6.172, 19.437], [4.401, 9.531, 17.138], [5.592, 7.103, 23.417], [7.433, 4.849, 19.272], [3.844, 0.694, 22.985], [9.156, 2.122, 18.124], [7.131, 10.129, 19.249], [7.63, 4.21, 16.07], [2.093, 8.533, 21.882], [9.093, 3.286, 21.902], [9.091, 4.66, 23.371], [2.094, 1.846, 23.422], [5.782, 8.544, 16.145], [5.593, 8.533, 21.882], [0.089, 9.933, 19.274], [0.916, 3.699, 15.579], [3.963, 2.397, 19.046], [8.915, 7.392, 17.935], [4.126, 5.731, 19.582], [3.919, 9.629, 19.14], [7.342, 5.953, 22.996], [3.842, 5.953, 22.996], [5.335, 0.765, 19.313], [9.092, 7.102, 23.417], [5.591, 9.907, 23.349], [0.249, 8.379, 18.018], [2.091, 4.66, 23.371], [5.594, 3.285, 21.903], [5.653, 8.795, 19.812], [9.409, 7.514, 15.881], [8.912, 8.737, 19.658], [0.342, 5.952, 22.995], [1.999, 8.914, 19.73], [3.841, 4.693, 21.417], [0.344, 0.696, 22.985], [8.94, 2.346, 15.978], [1.403, 1.725, 15.67], [8.95, 0.735, 19.614], [0.342, 4.694, 21.415], [5.592, 4.661, 23.37], [7.343, 4.695, 21.416], [2.861, 0.764, 18.498], [0.343, 2.171, 21.606], [9.096, 9.905, 23.35], [2.092, 7.102, 23.415], [1.724, 9.578, 15.876], [3.843, 7.416, 21.6], [0.342, 7.416, 21.598], [9.093, 8.532, 21.882], [7.491, 0.798, 17.499], [9.217, 3.454, 19.752], [2.095, 3.285, 21.902], [9.094, 1.845, 23.424], [7.342, 7.416, 21.599], [7.345, 2.171, 21.607], [7.233, 8.594, 17.598], [8.914, 10.091, 15.492], [0.49, 4.646, 19.229], [5.596, 1.845, 23.424], [2.094, 9.908, 23.35], [2.162, 3.317, 19.791], [7.481, 3.377, 17.841], [3.838, 9.941, 21.397], [4.352, 7.575, 14.86], [1.77, 7.256, 18.45], [8.399, 8.41, 14.353], [7.652, 0.915, 15.721], [0.567, 5.958, 9.98], [3.418, 0.679, 16.055], [7.766, 5.819, 17.292], [9.023, 1.624, 12.698], [10.471, 0.55, 17.596], [1.848, 8.704, 11.994], [3.614, 7.388, 18.368], [0.815, 5.923, 17.62], [6.827, 7.478, 14.601], [2.331, 8.291, 14.042], [1.176, 6.461, 14.73], [2.851, 4.154, 15.672], [0.271, 10.386, 13.81], [5.21, 6.667, 13.492], [3.758, 4.523, 18.07], [5.58, 4.682, 16.09], [0.354, 0.191, 15.722], [4.624, 2.312, 13.533], [3.378, 6.508, 12.641]]}, "notes_on_the_results": {"known_limit": "Where our DFT code holds a lanthanide's 4f shell in the core, it uses pslibrary's PAW files with an added f projector. That projector was set by agreement with VASP, so a repeat in VASP isn't wholly independent. "}, "run_times": ["melt and quench of 2 cells with the learned potential PET-MAD, 64 runs (167 atoms): 2,082 to 5,155 s each on 4 vCPUs (AMD EPYC, Intel Xeon).", "r²SCAN relaxation in our DFT code, 128 runs (167 atoms): 120 to 1,335 s each on 16 vCPUs (AMD EPYC, Intel Xeon).", "HSE06 single point in our DFT code, 4 runs (167 atoms): 457 to 1,070 s each on 16 vCPUs (AMD EPYC, Intel Xeon)."]}